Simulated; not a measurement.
{"formula": "C13H20Br2O5", "space_group": "P1", "property": "band gap under pressure", "method": {"name": "r²SCAN+rVV10, from cells of slightly less and more volume with the shape and atoms relaxed, at 0 K", "program": "dft", "known_error": "In our tests of r²SCAN on nine mostly stiff crystals without moments, the gap's dE/d ln V was on average 1.0 eV from the measured one and its dE/dP 7 meV per GPa, though a soft crystal's error per GPa can be many times that."}, "notes": ["Its molecules, chains or layers are only weakly bound to one another, so the modulus, and any slope per GPa, is rough.", "The remaining notes are on the crystal's structure and ground state.", "In a crystal of molecules, the gap in r²SCAN+rVV10 was typically 35 to 45% narrower than by G₀W₀ in our tests."], "caution": "Some of these results are doubtful; see the notes after them.", "values": {"gap_slope_with_pressure_meV_per_GPa": 24.5, "gap_slope_with_log_volume_eV": -0.27, "least_direct_gap_slope_with_log_volume_eV": -0.48, "hydrostatic_bulk_modulus_GPa": 11.2}, "structure": {"cell": {"a": 5.49, "b": 8.333, "c": 9.127, "alpha": 64.89, "beta": 89.79, "gamma": 89.54}, "sites": [["C", "1a", 0, 0, 0], ["C", "1a", 0.0054, 0.2326, 0.7358], ["C", "1a", 0.1267, 0.9643, 0.1591], ["C", "1a", 0.1687, 0.088, 0.8534], ["C", "1a", 0.4711, 0.8524, 0.6124], ["C", "1a", 0.6274, 0.41, 0.1172], ["C", "1a", 0.6712, 0.774, 0.7333], ["C", "1a", 0.7527, 0.338, 0.2829], ["C", "1a", 0.7879, 0.5141, 0.9697], ["C", "1a", 0.8478, 0.291, 0.8435], ["C", "1a", 0.9333, 0.1867, 0.3217], ["C", "1a", 0.9681, 0.9062, 0.3096], ["C", "1a", 0.9634, 0.4193, 0.9019], ["H", "1a", -0.0042, 0.1381, 0.4476], ["H", "1a", 0.0528, 0.5242, 0.7988], ["H", "1a", 0.0833, 0.8616, 0.4178], ["H", "1a", 0.0944, 0.2302, 0.2441], ["H", "1a", 0.1094, 0.3542, 0.9883], ["H", "1a", 0.23, 0.9958, 0.8051], ["H", "1a", 0.2397, 0.0757, 0.1472], ["H", "1a", 0.3274, 0.1447, 0.8856], ["H", "1a", 0.2929, 0.8124, 0.6685], ["H", "1a", 0.4872, 0.996, 0.5535], ["H", "1a", 0.4914, 0.8035, 0.5191], ["H", "1a", 0.494, 0.5082, 0.1173], ["H", "1a", 0.5977, 0.1814, 0.1117], ["H", "1a", 0.6063, 0.2951, 0.373], ["H", "1a", 0.673, 0.3439, 0.7857], ["H", "1a", 0.8466, 0.4463, 0.2966], ["H", "1a", 0.8505, 0.7968, 0.3199], ["H", "1a", 0.8877, 0.1801, 0.671], ["H", "1a", 0.8927, 0.6108, 0.9948], ["H", "1a", 0.9221, 0.8772, 0.0054], ["O", "1a", 0.4874, 0.2797, 0.0956], ["O", "1a", 0.6111, 0.612, 0.8435], ["O", "1a", 0.7973, 0.1208, 0.9738], ["O", "1a", 0.8126, 0.0458, 0.3016], ["O", "1a", 0.8643, 0.8448, 0.7321], ["Br", "1a", 0.1874, 0.4214, 0.5648], ["Br", "1a", 0.365, 0.7719, 0.1941]], "relaxed_in": "r²SCAN+rVV10", "starting_structure": "a measured one from the Crystallography Open Database"}, "ground_state": {"method": "r²SCAN+rVV10", "program": "dft", "energy_above_hull_meV_per_atom": 200, "band_gap_eV": 4.48, "magnetic_order": "none"}, "notes_on_the_results": {"notes": ["With 2% less and more volume (steps of 0.02 in ln V), and the shape and atoms relaxed, the pressure changes by +0.24 and −0.20 GPa, which is a bulk modulus of 11.2 GPa. Each 1% of volume changes a by 0.36%, b by 0.15% and c by 0.58%, and the angles too.", "The r²SCAN+rVV10 gap changes by +7 meV when squeezed and by −4 meV when stretched, so dE/d ln V is −0.27 eV and dE/dP is 24.5 meV per GPa.", "The least direct gap changes by +11 meV when squeezed and by −8 meV when stretched, so its dE/d ln V is −0.48 eV and its dE/dP is 42.6 meV per GPa.", "A slope of under 1 eV in the volume is within the method's error, so even its sign is unsure.", "The remaining notes are on the crystal's structure and ground state.", "Its volume ends 5% smaller than in the measured structure from which it began. The calculation leaves out thermal and zero-point expansion."]}, "run_times": {"this_property": ["r²SCAN+rVV10 relaxation in a fixed cell, 11 runs (40 atoms, 112 k-points): from 22 s (1 step) to 3.2 min (9 steps) on 16 vCPUs, summing to 21 min.", "r²SCAN+rVV10 single point with band energies, 3 runs (40 atoms, 36 k-points, bands at 50 k-points): 21 to 29 s each on 16 vCPUs (Intel Xeon), summing to 77 s.", "Together these used 5.8 vCPU-hours."]}}